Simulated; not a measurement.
{"defect": "interstitial H", "place": "8.6 Å into the Si₀.₂₅Ge₀.₇₅ from interface 1, relaxed Si₀.₂₅Ge₀.₇₅(001) under SiO₂", "stack": "SiO₂ on relaxed Si₀.₂₅Ge₀.₇₅(001)", "series": ["interstitial H in a stack of SiO₂ on relaxed Si₀.₂₅Ge₀.₇₅(001), by its depth at interface 1, relaxed Si₀.₂₅Ge₀.₇₅(001) under SiO₂"], "model": "The clean cell has 212 atoms and is 11.2 × 11.2 Å in the plane. It repeats 18 Å of Si₀.₂₅Ge₀.₇₅ and 12 Å of amorphous SiO₂, with no vacuum. In the plane the Si₀.₂₅Ge₀.₇₅ has r²SCAN's lattice constant (a = 5.611 Å). The alloy is ordered, but its atoms that bond to the film's anions are all Si, and those that bear H are Ge. Its band edges are those of a 16-atom cell of another order, which in r²SCAN lay within 0.06 eV (about 10% of the gap) of the mean of six random 64-atom ones. The film is one small, fully bonded network of about 2.2 g/cm³, which stands in for the glass. The channel's atoms with one, two and three bonds to O number 5, 2 and 1 at interface 1, and 4, 3 and 2 at interface 2. The cell has the bonds of a model of SiO₂ on relaxed Si₀.₅Ge₀.₅(001). That is one of 48 networks that were annealed by switching bonds under a model of springs, with four H atoms on chosen sorts of site. The learned potential PET-MAD relaxed the lowest, and r²SCAN chose among eight for a low energy, a clean gap, a small field in the channel and a usual density. The cell was aged until 47 anneals and pushes with PET-MAD proposed nothing that r²SCAN put 0.01 eV lower. r²SCAN then relaxed its atoms and its period. A real interface has many local structures, and this is only one. The alloy's order has two planes of pure Ge and two of half Ge in turn, which a trend with depth will follow.", "method": "Plane-wave PAW DFT in our DFT code, with waves that fade out about a cutoff of 510 eV and end at 561, the one k-point (¼, ¼, ¼) and 0.01 eV of Gaussian smearing. The meta-GGA r²SCAN and the screened hybrid HSE06 each relaxed all the atoms, at a fixed lattice. The learned potential PET-MAD, which knows no charge, relaxed 64 starts near this site and proposed 28 forms. Rough neutral single points, and then the relaxed states' orbitals, suggested which charges could be stable with the Fermi level between about -0.2 and 1.2 eV on HSE06's scale below. No charge past ±4 was tried, nor past ±2 in a cell that differs from the clean one only by an O atom or an added H. r²SCAN relaxed the likeliest forms, and some that were built by rule, with the charge +1, 0 or −1. In each charge that it held, it also relaxed any new form among the lowest two that another learned potential found from those forms and 32 or more distortions. That search had two rounds, whose starts and forms are counted together, repeats included. The second had more and other distortions, and handed up to twice as many forms to r²SCAN. HSE06 relaxed the lowest of them and further starts, with the charge +1, 0 or −1. Each charge's lowest state was then solved again, in every functional, with a free spin and a search for lower electronic states. A charge counts only if it stays at the defect. Its periodic images are removed by this study's own solution of Komsa and Pasquarello's model, with a Gaussian charge and a fitted dipole between layers of calculated permittivity, lined up at the far atoms. As a check, HSE06 relaxed each state again in a cell of twice the area, without that search. A layer's band edges are calculated apart, in the same functional on a k-mesh, and lined up by the potential at its inner atoms. They are the bulk material's, and lack a thin layer's confinement, though a monolayer's are those of the lone sheet. A crystal's have r²SCAN's shift from spin–orbit coupling, which nothing else has, and a glass's lie in the tails of its bands. No energy has vibrations or temperature.", "known_errors": "Against 10 measured levels of dangling bonds at Si and SiC under SiO₂, HSE06 was 0.58 eV off on average (28% of the gap). That failed our check, as it did no better between like cases than predicting no change. On Si its +1/0 levels were on average 0.31 eV too low (28%), and its 0/−1 levels 0.13 eV too high (12%). On SiC those of a C adatom over a second-layer C, which may not be the measured centre, were 2.01 eV too high (62%). Against 46 measured levels of main-group defects in bulk crystals, placed in the middle of such stacks' channels, HSE06 gave a value for 43, and was 0.13 eV off on average (7% of the gap). That missed our marks, but beat predicting no change between like cases. Against 24 measured levels of transition metals placed likewise, HSE06 was 0.18 eV off on average (13% of the gap). That passed our check. Against 9 measured levels in insulators, which are less surely assigned, HSE06 gave a value for 7, and was 0.54 eV off on average (8% of the insulator's calculated gap), mostly too low. That missed our marks, but beat predicting no change between like cases. Against 36 measured valence offsets at insulators, HSE06 was 0.73 eV off on average (36% of their size), mostly too low. That missed our marks, but beat predicting no change between like cases. HSE06's isotropic hyperfine couplings were a median of 22% from 9 measured ones. That missed our marks, but beat predicting no change between like cases. This stack's HSE06 barrier for electrons from Si₀.₂₅Ge₀.₇₅ into amorphous SiO₂, as a mean over its interfaces, is 0.81 eV (26%) under one laboratory's measurement. A 4×4 k-mesh moved r²SCAN's formation energies of seven defects by up to 0.03 eV (about 1%) in a stack on Si that is 12 Å wide, and a Si vacancy's by 0.18 eV (about 5%) in one of 11 Å. The search for forms had one round unless the method says two, and it can miss a lower one, above all in a glass. After one round, a harder search put some charge over 0.1 eV lower in r²SCAN in 18 of 70 random defects, by 0.55 eV on average (19% of those formation energies) and up to 1.3. After two, a third round did so in 8 of 50 others, by 0.47 eV on average (23% of those formation energies) and up to 1.0. A state with fewer than two unpaired electrons had our DFT code's light search for lower electronic states, and its standard one lowered none of 180 such states. In 139 defects, VASP's r²SCAN levels on the same structures differed by 0.02 eV on average (0.8% of the first layer's HSE06 gap).", "conventions": "Edges, levels and orbitals count from each functional's own valence edge of Si₀.₂₅Ge₀.₇₅, where that layer comes nearest to the defect. A formation energy has the Fermi level there, and exchanges atoms with H₂ molecules. Atoms keep their numbers in the clean stack. The near atoms' places count from the defect's centre, with z across the layers. Each is at its periodic image nearest that, so a bond may cross the cell's edge. An IAO charge is an atom's charge in our DFT code's intrinsic atomic orbitals. A distortion includes any shift of whole layers against each other, which so small a cell can exaggerate.", "band_edges_eV": {"HSE06": {"Si₀.₂₅Ge₀.₇₅": {"valence": 0.0, "conduction": 0.83}, "amorphous SiO₂": {"valence": -4.37, "conduction": 3.1}}, "HISS": {"Si₀.₂₅Ge₀.₇₅": {"valence": 0.0, "conduction": 1.11}, "amorphous SiO₂": {"valence": -4.93, "conduction": 3.61}}, "TASK": {"Si₀.₂₅Ge₀.₇₅": {"valence": 0.0, "conduction": 0.82}, "amorphous SiO₂": {"valence": -4.12, "conduction": 4.38}}, "r²SCAN": {"Si₀.₂₅Ge₀.₇₅": {"valence": 0.0, "conduction": 0.48}, "amorphous SiO₂": {"valence": -3.74, "conduction": 2.62}}, "G₀W₀ from HSE06, in the bulk crystal, on HSE06's scale, with no like correction to the defect's levels": {"known_error": "G₀W₀'s edges aren't shown to be better than the hybrids'. It has no vertex terms or vibrations, its gap of Si is 1.41 eV, or 26% over the 1.12 measured at room temperature, and a start from r²SCAN made seven crystals' gaps 6 to 15% narrower.", "Si₀.₂₅Ge₀.₇₅": {"valence": -0.53, "conduction": 0.48}}}, "lowest held charges as the Fermi level rises through the gap of Si₀.₂₅Ge₀.₇₅": {"HSE06": ["+1", "−1"], "HISS": ["+1", "−1"], "TASK": ["+1", "−1"], "r²SCAN": ["+1", "−1"]}, "charge_transition_levels": [{"charges": "+1/0", "eV": {"HSE06": 0.59, "HISS": 0.8, "r²SCAN": 0.35}, "against Si₀.₂₅Ge₀.₇₅": {"in the gap": ["HSE06", "HISS", "TASK", "r²SCAN"]}, "in_HSE06": {"both_charges_can_be_the_lowest": false, "mass_weighted_distortion_angstrom_root_u": 1.6, "from the edges of Si₀.₂₅Ge₀.₇₅, eV": {"over_valence": 0.59, "under_conduction": 0.24}, "from the edges of amorphous SiO₂, eV": {"over_valence": 4.96, "under_conduction": 2.51}, "at the fixed atoms of charge +1": {"vertical_level_eV": 0.67, "relaxation_energy_eV": 0.07}, "at the fixed atoms of charge 0": {"vertical_level_eV": 0.52, "relaxation_energy_eV": 0.08}, "eV in a cell of twice the area": 0.66}}, {"charges": "+1/−1", "eV": {"HSE06": 0.35, "HISS": 0.57, "TASK": 0.26, "r²SCAN": 0.17}, "against Si₀.₂₅Ge₀.₇₅": {"in the gap": ["HSE06", "HISS", "TASK", "r²SCAN"]}, "in_HSE06": {"both_charges_can_be_the_lowest": true, "mass_weighted_distortion_angstrom_root_u": 7.9, "note": "The two charges differ in their bonds, so the distortion and any relaxation energy include that rebonding, which may have a barrier.", "from the edges of Si₀.₂₅Ge₀.₇₅, eV": {"over_valence": 0.35, "under_conduction": 0.48}, "from the edges of amorphous SiO₂, eV": {"over_valence": 4.72, "under_conduction": 2.75}, "eV in a cell of twice the area": 0.33}}, {"charges": "0/−1", "against Si₀.₂₅Ge₀.₇₅": {"in the gap": ["HSE06", "HISS", "TASK"], "under the valence edge": ["r²SCAN"]}, "in_HSE06": {"both_charges_can_be_the_lowest": false, "mass_weighted_distortion_angstrom_root_u": 8.2, "note": "The two charges differ in their bonds, so the distortion and any relaxation energy include that rebonding, which may have a barrier.", "from the edges of Si₀.₂₅Ge₀.₇₅, eV": {"under_conduction": 0.73}, "from the edges of amorphous SiO₂, eV": {"over_valence": 4.47, "under_conduction": 3.0}, "at the fixed atoms of charge −1": {"vertical_level_eV": -0.09, "relaxation_energy_eV": 0.19}, "eV in a cell of twice the area": 0.0}}], "U = E(q+1) + E(q−1) − 2E(q), in eV, by q": {"0": {"TASK": -0.4}}, "charge_states": [{"charge": "+1", "formation_energy_eV": {"HSE06": 1.15, "HISS": 1.01, "r²SCAN": 1.29}, "in_HSE06": {"net_spin_moment_mu_B": 0, "atoms": [{"atom": "H213", "bonds_angstrom": {"Si64": 1.568, "Ge56": 1.698}, "bond_angles_degrees": [173.9], "iao_charge": -0.12}, {"atom": "Ge56", "bonds_angstrom": {"H213": 1.698, "Ge48": 2.423, "Ge59": 2.431, "Ge43": 2.441}, "bond_angles_degrees": [96.6, 101.1, 102.5, 115.5, 117.1, 118.4], "iao_charge": 0.2, "iao_charge_in_the_clean_stack": -0.02}, {"atom": "Si64", "bonds_angstrom": {"H213": 1.568, "Si72": 2.346, "Ge55": 2.373, "Ge71": 2.398}, "bond_angles_degrees": [99.5, 101.8, 103.5, 115.3, 115.6, 117.4], "iao_charge": 0.24, "iao_charge_in_the_clean_stack": 0.06}], "new_bonds_angstrom": {"Ge56–H213": 1.7, "Si64–H213": 1.57}, "broken_bonds_angstrom": {"Ge56–Si64": 3.26}, "largest_move_of_a_host_atom_angstrom": {"beyond": 0.07}, "localised_orbitals": [{"eV": 0.65, "spin": "both", "filling": 0.0, "share_on_the_near_atoms": 0.58, "largest_shares": {"Ge56": 0.17, "Si64": 0.15, "H213": 0.1}}], "included_correction_for_periodic_images_eV": 0.04, "near_atoms_angstrom": {"H213": [0.05, -0.03, 0.02], "Si64": [-0.91, 0.88, 0.87], "Ge56": [0.97, -0.99, -1.03], "Si72": [0.69, 2.12, 2.06], "Ge55": [-2.12, 2.08, -0.77], "Ge71": [-2.17, -0.75, 2.09], "Ge59": [2.15, -2.24, 0.69], "Ge48": [-0.72, -2.22, -2.24], "Ge43": [2.2, 0.72, -2.27], "Ge75": [2.04, 0.63, 3.36], "Ge46": [-0.65, 3.43, -2.17], "Ge80": [-0.71, -2.19, 3.42], "Ge57": [2.11, 3.48, 0.67], "Ge67": [3.54, -0.74, 2.02], "Ge51": [3.56, 2.07, -0.73], "Si70": [0.67, -3.59, 2.04], "Ge63": [-3.54, -2.16, 0.63]}}, "change of HSE06's formation energy in a cell of twice the area, eV": 0.02, "higher_forms_without_the_electronic_search": {"HSE06": [{"eV_higher": 0.03, "net_spin_moment_mu_B": 0, "new_bonds_angstrom": {"Ge71–H213": 1.67, "Ge79–H213": 1.65}, "broken_bonds_angstrom": {"Ge71–Ge79": 3.27}}], "r²SCAN": [{"eV_higher": 0.04, "net_spin_moment_mu_B": 0, "new_bonds_angstrom": {"Ge71–H213": 1.66, "Ge79–H213": 1.65}, "broken_bonds_angstrom": {"Ge71–Ge79": 3.28}}, {"eV_higher": 0.08, "net_spin_moment_mu_B": 0, "new_bonds_angstrom": {"Ge52–H213": 1.64, "Ge63–H213": 1.65}, "broken_bonds_angstrom": {"Ge52–Ge63": 3.28}}, {"eV_higher": 0.14, "net_spin_moment_mu_B": 0, "new_bonds_angstrom": {"Ge63–H213": 1.65, "Ge71–H213": 1.65}, "broken_bonds_angstrom": {"Ge63–Ge71": 3.28}}]}}, {"charge": "0", "formation_energy_eV": {"HSE06": 1.74, "HISS": 1.81, "r²SCAN": 1.64}, "in_HSE06": {"net_spin_moment_mu_B": 1, "atoms": [{"atom": "H213", "bonds_angstrom": {"Si64": 1.608, "Ge56": 1.722}, "bond_angles_degrees": [177.7], "iao_charge": -0.09}, {"atom": "Ge56", "bonds_angstrom": {"H213": 1.722, "Ge59": 2.402, "Ge48": 2.41, "Ge43": 2.421}, "bond_angles_degrees": [99.3, 101.6, 102.1, 114.9, 116.2, 118.2], "iao_charge": 0.03, "iao_charge_in_the_clean_stack": -0.02}, {"atom": "Si64", "bonds_angstrom": {"H213": 1.608, "Si72": 2.324, "Ge55": 2.346, "Ge71": 2.378}, "bond_angles_degrees": [99.7, 100.9, 101.4, 116.0, 116.1, 117.9], "iao_charge": 0.08, "iao_charge_in_the_clean_stack": 0.06}], "new_bonds_angstrom": {"Ge56–H213": 1.72, "Si64–H213": 1.61}, "broken_bonds_angstrom": {"Ge56–Si64": 3.33}, "largest_move_of_a_host_atom_angstrom": {"within 5 Å": 0.48, "beyond": 0.09}, "hirshfeld_spins": {"Ge56": 0.24}, "hyperfine_couplings_MHz": [{"atom": "Si64", "isotope": "Si-29", "isotropic": -167.3, "principal_values": [-233.2, -134.4, -134.2]}, {"atom": "Ge56", "isotope": "Ge-73", "isotropic": -94.8, "principal_values": [-125.5, -79.5, -79.3]}, {"atom": "H213", "isotope": "H-1", "isotropic": -65.2, "principal_values": [-82.7, -82.6, -30.2]}, {"atom": "Ge49", "isotope": "Ge-73", "isotropic": -20.2, "principal_values": [-21.1, -20.1, -19.4]}], "localised_orbitals": [{"eV": 0.55, "spin": "up", "filling": 1.0, "share_on_the_near_atoms": 0.61, "largest_shares": {"Ge56": 0.18, "Si64": 0.16, "H213": 0.11}}], "included_correction_for_periodic_images_eV": 0.0, "near_atoms_angstrom": {"H213": [0.0, 0.0, 0.0], "Si64": [-0.96, 0.92, 0.91], "Ge56": [0.98, -0.98, -1.02], "Si72": [0.65, 2.13, 2.07], "Ge55": [-2.14, 2.09, -0.74], "Ge71": [-2.19, -0.72, 2.1], "Ge59": [2.15, -2.24, 0.66], "Ge43": [2.21, 0.68, -2.27], "Ge48": [-0.68, -2.23, -2.25], "Ge75": [2.02, 0.64, 3.34], "Ge46": [-0.66, 3.42, -2.16], "Ge80": [-0.72, -2.17, 3.4], "Ge57": [2.1, 3.47, 0.67], "Ge67": [3.53, -0.74, 2.01], "Si70": [0.67, -3.57, 2.02], "Ge51": [3.54, 2.06, -0.74], "Ge63": [-3.53, -2.15, 0.63]}}, "change of HSE06's formation energy in a cell of twice the area, eV": 0.09, "higher_forms_without_the_electronic_search": {"HSE06": [{"eV_higher": 0.06, "net_spin_moment_mu_B": 1, "new_bonds_angstrom": {"Si68–H213": 1.56}, "broken_bonds_angstrom": {"Si68–Ge74": 2.74}}], "r²SCAN": [{"eV_higher": 0.08, "net_spin_moment_mu_B": 1, "new_bonds_angstrom": {"Si68–H213": 1.55}}, {"eV_higher": 0.18, "net_spin_moment_mu_B": 1, "new_bonds_angstrom": {"Si64–H213": 1.6}}, {"eV_higher": 0.22, "net_spin_moment_mu_B": 1, "new_bonds_angstrom": {"Si64–H213": 1.6}}, {"eV_higher": 0.28, "net_spin_moment_mu_B": 1, "new_bonds_angstrom": {"Ge63–H213": 1.81, "Ge71–H213": 1.61}, "broken_bonds_angstrom": {"Ge63–Ge71": 3.42}}, {"eV_higher": 0.31, "net_spin_moment_mu_B": 1, "new_bonds_angstrom": {"Ge71–H213": 1.67}}, {"net_spin_moment_mu_B": 1, "new_bonds_angstrom": {"Ge52–H213": 1.69}}, {"eV_higher": 0.44, "net_spin_moment_mu_B": 1, "new_bonds_angstrom": {"Ge63–H213": 1.72}}]}}, {"charge": "−1", "formation_energy_eV": {"HSE06": 1.85, "HISS": 2.14, "r²SCAN": 1.63}, "in_HSE06": {"net_spin_moment_mu_B": 0, "atoms": [{"atom": "H213", "bonds_angstrom": {"Si68": 1.602}}], "new_bonds_angstrom": {"Si68–H213": 1.6}, "largest_move_of_a_host_atom_angstrom": {"within 5 Å": 0.47, "beyond": 0.08}, "included_correction_for_periodic_images_eV": 0.03, "near_atoms_angstrom": {"Si64": [-0.72, 0.69, 0.65], "Ge56": [0.69, -0.7, -0.73], "Si72": [0.67, 2.05, 1.99], "Ge71": [-2.11, -0.72, 2.04], "Ge55": [-2.08, 2.07, -0.75], "Ge59": [2.07, -2.17, 0.65], "Ge43": [2.1, 0.69, -2.19], "Ge48": [-0.68, -2.14, -2.16], "H213": [-3.66, 0.83, 0.87], "Ge75": [2.05, 0.65, 3.36], "Ge80": [-0.7, -2.2, 3.38], "Ge46": [-0.66, 3.43, -2.18], "Ge67": [3.51, -0.75, 2.02], "Ge57": [2.1, 3.49, 0.68], "Ge51": [3.5, 2.07, -0.74], "Ge63": [-3.54, -2.14, 0.63], "Si70": [0.7, -3.6, 2.03], "Si68": [-4.62, 1.77, 1.74]}}, "change of HSE06's formation energy in a cell of twice the area, eV": -0.02, "higher_forms_without_the_electronic_search": {"r²SCAN": [{"eV_higher": 0.18, "net_spin_moment_mu_B": 0, "new_bonds_angstrom": {"Si64–H213": 1.58}}, {"eV_higher": 0.31, "net_spin_moment_mu_B": 0, "new_bonds_angstrom": {"Ge52–H213": 1.72}}, {"eV_higher": 0.51, "net_spin_moment_mu_B": 0, "new_bonds_angstrom": {"Ge63–H213": 1.69}}, {"eV_higher": 0.83, "net_spin_moment_mu_B": 0, "new_bonds_angstrom": {"Ge63–H213": 1.54}, "broken_bonds_angstrom": {"Ge53–Ge63": 3.77}}, {"eV_higher": 0.91, "net_spin_moment_mu_B": 0, "new_bonds_angstrom": {"Ge53–H213": 1.55}, "broken_bonds_angstrom": {"Ge53–Ge63": 3.8}}]}}], "agreement_of_the_functionals": {"formation_energies_of_one_sign": "3 of 3"}, "run_times": ["r²SCAN relaxation in our DFT code, 35 runs (212 to 213 atoms): 55 to 1,174 s each on 16 vCPUs (AMD EPYC, AMD EPYC 9755, Intel Xeon, Intel Xeon 6975P-C, Intel Xeon Platinum 8488C).", "search of the defect's forms with the learned potential PET-MAD, 2 runs (213 atoms): 186 to 252 s each on 16 vCPUs (AMD EPYC, Intel Xeon).", "r²SCAN single point with a search for lower states in our DFT code, 4 runs (212 to 213 atoms): 140 to 776 s each on 16 vCPUs (AMD EPYC, Intel Xeon).", "r²SCAN rough single points on the proposed forms in our DFT code, 8 runs (213 atoms): 43 to 217 s each on 16 vCPUs (AMD EPYC, AMD EPYC 9R45, Intel Xeon, Intel Xeon 6975P-C).", "relaxations with a learned potential, and not DFT, 6 runs (213 atoms): 3 to 12 s each on one shared H100.", "HSE06 relaxation in our DFT code, 4 runs (212 to 213 atoms): 267 to 476 s each on 16 vCPUs (AMD EPYC, Intel Xeon).", "HSE06 single point with a search for lower states in our DFT code (212 atoms): 38 s on one H200.", "HSE06 relaxation in our DFT code, 3 runs (213 atoms): 522 to 604 s each on 32 vCPUs (Intel Xeon).", "HSE06 single point with a search for lower states in our DFT code, 3 runs (213 atoms): 597 to 762 s each on 32 vCPUs (AMD EPYC, Intel Xeon).", "HISS single point with a search for lower states in our DFT code, 4 runs (212 to 213 atoms): 52 to 70 s each on one H100.", "TASK single point with a search for lower states in our DFT code, 3 runs (213 atoms): 14 to 31 s each on one H100.", "TASK single point with a search for lower states in our DFT code (212 atoms): 139 s on 16 vCPUs (AMD EPYC).", "HSE06 single point with a search for lower states in our DFT code, 3 runs (213 atoms): 38 to 49 s each on one H100.", "HSE06 relaxation in our DFT code (424 atoms): 44 s on one H200.", "HSE06 relaxation in our DFT code, 3 runs (425 atoms): 39 to 71 s each on one H100."]}